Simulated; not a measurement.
{"formula": "Na2LiGaP2", "space_group": "Cmce", "property": "Bader charges", "method": {"name": "r²SCAN, with Bader's analysis of the density", "program": "our DFT code", "known_error": "In our tests on over 100 crystals, our DFT code's and VASP's mean charges of an element differed by 0.01 e in the median, and by about 0.3 e at most, in perchlorates, where our DFT code's match a calculation with all the electrons."}, "notes": ["A Bader charge is not an oxidation state: in a salt it's usually smaller, and in an alloy it also counts how the atoms share the space.", "Our own script averages the atoms' charges, and gives any maximum of the density on a bond between two like atoms of a non-metal or metalloid to those atoms.", "The remaining notes are on the crystal's structure and ground state.", "The gap in r²SCAN is typically 20 to 30% too narrow, by our tests."], "structure": {"cell": {"a": 11.641, "b": 13.576, "c": 5.727}, "sites": [["Na", "8e", 0.25, 0.1792, 0.25], ["Na", "8f", 0, 0.177, 0.7174], ["Li", "8d", 0.381, 0, 0], ["Ga", "8d", 0.132, 0, 0], ["P", "8e", 0.25, 0.3959, 0.25], ["P", "8f", 0, 0.1041, 0.2145]], "relaxed_in": "r²SCAN", "starting_structure": "a calculated one from the Open Quantum Materials Database"}, "values": {"mean_charges_e": {"Na": 0.83, "Li": 0.86, "Ga": 0.7, "P": -1.61}, "mean_basin_volumes_Å3": {"Na": 10.0, "Li": 3.4, "Ga": 15.1, "P": 37.3}}, "ground_state": {"method": "r²SCAN", "program": "our DFT code", "energy_above_hull_meV_per_atom": 0, "magnetic_order": "none"}, "run_times": {"this_property": ["Our DFT code, r²SCAN single point with Bader charges (24 atoms, 120 k-points): 17 s on 16 vCPUs (Intel Xeon)."]}}